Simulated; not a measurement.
{"series": "recombinative desorption, as the cover of the other sites changes (reaction: H* + H* → H₂(g); crystal: Ge; face: (001)-2×1; strain: strained by −3.0% in its plane; at the two atoms of one dimer (Ge–H and Ge–H))", "what_changes": "the cover of the other sites", "about": "These values are gathered from the members' own records, and the series may have further members that aren't given here. A pair of members is compared in the methods that have both. The methods disagree on it if two put it in opposite orders, each by more than any stated margin, and it's otherwise too close to tell if one is within that margin. Signs are counted likewise. A percentage is null where the mean size is within the margin. Agreement between methods doesn't show that they're right.", "quantities": [{"quantity": "the barrier from the lowest earlier minimum on the surface to the saddle, in eV", "methods_and_checks": [{"for": ["H"], "about": "Plane-wave PAW DFT on slabs in the DFT code, with no zero-point terms. A learned potential proposed the structures, r²SCAN+rVV10 converged them, and any other method is a single point on those. This sort of step missed our check against measurements. Against 6 measured barriers to the desorption of H₂ from Si, Ge and diamond, and of HCl and HBr from Ge, with zero-point terms added and the lowest of our mechanisms for each, r²SCAN+rVV10 was off by 0.33 eV on average (15% of their mean size), and too high in 4. On the same structures the error was 0.34 eV (15%) in HSE06-D3(BJ), 0.43 eV (19%) in rev-vdW-DF2, 0.49 eV (21%) in RPBE. Of 8 differences over 0.3 eV between those cases, r²SCAN+rVV10 had the right sign in 8, and was off by 0.63 eV (39%) on average. Most of the references rest on desorption peaks with an assumed prefactor, and are uncertain by about 15%. The largest misses, on diamond, are each for one mechanism. RPBE has no dispersion term, so can put a state that dispersion binds, as it does a large adsorbed molecule, far too high. The methods' agreement is therefore also counted without it. A value “on a cluster” is a hybrid's on the slab, corrected to the named method on a cluster that is cut from it, and so isn't independent of that hybrid's."}, {"for": ["none"], "about": "Plane-wave PAW DFT on slabs in the DFT code, with no zero-point terms. A learned potential proposed the structures, r²SCAN+rVV10 converged them, and any other method is a single point on those. This sort of step missed our check against measurements. Against 6 measured barriers to the desorption of H₂ from Si, Ge and diamond, and of HCl and HBr from Ge, with zero-point terms added and the lowest of our mechanisms for each, r²SCAN+rVV10 was off by 0.33 eV on average (15% of their mean size), and too high in 4. On the same structures the error was 0.34 eV (15%) in HSE06-D3(BJ), 0.43 eV (19%) in rev-vdW-DF2, 0.49 eV (21%) in RPBE. Of 8 differences over 0.3 eV between those cases, r²SCAN+rVV10 had the right sign in 8, and was off by 0.63 eV (39%) on average. Most of the references rest on desorption peaks with an assumed prefactor, and are uncertain by about 15%. The largest misses, on diamond, are each for one mechanism. RPBE has no dispersion term, so can put a state that dispersion binds, as it does a large adsorbed molecule, far too high. The methods' agreement is therefore also counted without it."}], "members": [{"member": "H", "r²SCAN+rVV10": 2.21, "HSE06-D3(BJ)": 2.24, "rev-vdW-DF2": 1.93, "RPBE": 1.99, "ωB97M-V on a cluster": 2.51}, {"member": "none", "note": "Its own record lists a doubt.", "r²SCAN+rVV10": 1.97, "HSE06-D3(BJ)": 1.97, "rev-vdW-DF2": 1.69, "RPBE": 1.73}], "agreement": {"margin": 0.03, "all methods but RPBE and ωB97M-V on a cluster": {"on_each_member's_sign": {"agree": 2, "disagree": 0}, "on_each_pair's_order": {"agree": 1, "disagree": 0}}, "all methods": {"on_each_member's_sign": {"agree": 2, "disagree": 0}, "on_each_pair's_order": {"agree": 1, "disagree": 0}}, "HSE06-D3(BJ) against r²SCAN+rVV10": {"on_each_member's_sign": {"agree": 2, "disagree": 0}, "on_each_pair's_order": {"agree": 1, "disagree": 0}, "mean_difference": 0.015, "mean_absolute_difference_as_percent_of_the_mean_size": 0.7, "mean_absolute_difference_in_changes_between_members_as_percent_of_their_mean_size": 12.5}, "rev-vdW-DF2 against r²SCAN+rVV10": {"on_each_member's_sign": {"agree": 2, "disagree": 0}, "on_each_pair's_order": {"agree": 1, "disagree": 0}, "mean_difference": -0.28, "mean_absolute_difference_as_percent_of_the_mean_size": 13.4, "mean_absolute_difference_in_changes_between_members_as_percent_of_their_mean_size": 0.0}, "RPBE against r²SCAN+rVV10": {"on_each_member's_sign": {"agree": 2, "disagree": 0}, "on_each_pair's_order": {"agree": 1, "disagree": 0}, "mean_difference": -0.23, "mean_absolute_difference_as_percent_of_the_mean_size": 11.0, "mean_absolute_difference_in_changes_between_members_as_percent_of_their_mean_size": 8.3}}}, {"quantity": "the largest rise on the whole way from the reactants to the products, any desorption included, in eV", "methods_and_checks": [{"for": ["H"], "about": "Plane-wave PAW DFT on slabs in the DFT code, with no zero-point terms. A learned potential proposed the structures, r²SCAN+rVV10 converged them, and any other method is a single point on those. This sort of step missed our check against measurements. Against 6 measured barriers to the desorption of H₂ from Si, Ge and diamond, and of HCl and HBr from Ge, with zero-point terms added and the lowest of our mechanisms for each, r²SCAN+rVV10 was off by 0.33 eV on average (15% of their mean size), and too high in 4. On the same structures the error was 0.34 eV (15%) in HSE06-D3(BJ), 0.43 eV (19%) in rev-vdW-DF2, 0.49 eV (21%) in RPBE. Of 8 differences over 0.3 eV between those cases, r²SCAN+rVV10 had the right sign in 8, and was off by 0.63 eV (39%) on average. Most of the references rest on desorption peaks with an assumed prefactor, and are uncertain by about 15%. The largest misses, on diamond, are each for one mechanism. RPBE has no dispersion term, so can put a state that dispersion binds, as it does a large adsorbed molecule, far too high. The methods' agreement is therefore also counted without it. A value “on a cluster” is a hybrid's on the slab, corrected to the named method on a cluster that is cut from it, and so isn't independent of that hybrid's."}, {"for": ["none"], "about": "Plane-wave PAW DFT on slabs in the DFT code, with no zero-point terms. A learned potential proposed the structures, r²SCAN+rVV10 converged them, and any other method is a single point on those. This sort of step missed our check against measurements. Against 6 measured barriers to the desorption of H₂ from Si, Ge and diamond, and of HCl and HBr from Ge, with zero-point terms added and the lowest of our mechanisms for each, r²SCAN+rVV10 was off by 0.33 eV on average (15% of their mean size), and too high in 4. On the same structures the error was 0.34 eV (15%) in HSE06-D3(BJ), 0.43 eV (19%) in rev-vdW-DF2, 0.49 eV (21%) in RPBE. Of 8 differences over 0.3 eV between those cases, r²SCAN+rVV10 had the right sign in 8, and was off by 0.63 eV (39%) on average. Most of the references rest on desorption peaks with an assumed prefactor, and are uncertain by about 15%. The largest misses, on diamond, are each for one mechanism. RPBE has no dispersion term, so can put a state that dispersion binds, as it does a large adsorbed molecule, far too high. The methods' agreement is therefore also counted without it."}], "members": [{"member": "H", "r²SCAN+rVV10": 2.21, "HSE06-D3(BJ)": 2.24, "rev-vdW-DF2": 1.93, "RPBE": 1.99, "ωB97M-V on a cluster": 2.51}, {"member": "none", "note": "Its own record lists a doubt.", "r²SCAN+rVV10": 1.97, "HSE06-D3(BJ)": 1.97, "rev-vdW-DF2": 1.69, "RPBE": 1.73}], "agreement": {"margin": 0.03, "all methods but RPBE and ωB97M-V on a cluster": {"on_each_member's_sign": {"agree": 2, "disagree": 0}, "on_each_pair's_order": {"agree": 1, "disagree": 0}}, "all methods": {"on_each_member's_sign": {"agree": 2, "disagree": 0}, "on_each_pair's_order": {"agree": 1, "disagree": 0}}, "HSE06-D3(BJ) against r²SCAN+rVV10": {"on_each_member's_sign": {"agree": 2, "disagree": 0}, "on_each_pair's_order": {"agree": 1, "disagree": 0}, "mean_difference": 0.015, "mean_absolute_difference_as_percent_of_the_mean_size": 0.7, "mean_absolute_difference_in_changes_between_members_as_percent_of_their_mean_size": 12.5}, "rev-vdW-DF2 against r²SCAN+rVV10": {"on_each_member's_sign": {"agree": 2, "disagree": 0}, "on_each_pair's_order": {"agree": 1, "disagree": 0}, "mean_difference": -0.28, "mean_absolute_difference_as_percent_of_the_mean_size": 13.4, "mean_absolute_difference_in_changes_between_members_as_percent_of_their_mean_size": 0.0}, "RPBE against r²SCAN+rVV10": {"on_each_member's_sign": {"agree": 2, "disagree": 0}, "on_each_pair's_order": {"agree": 1, "disagree": 0}, "mean_difference": -0.23, "mean_absolute_difference_as_percent_of_the_mean_size": 11.0, "mean_absolute_difference_in_changes_between_members_as_percent_of_their_mean_size": 8.3}}}, {"quantity": "the reaction energy, in eV", "methods_and_checks": [{"for": ["H"], "about": "Plane-wave PAW DFT on slabs in the DFT code, with no zero-point terms. A learned potential proposed the structures, r²SCAN+rVV10 converged them, and any other method is a single point on those. This sort of step missed our check against measurements. Against 6 measured barriers to the desorption of H₂ from Si, Ge and diamond, and of HCl and HBr from Ge, with zero-point terms added and the lowest of our mechanisms for each, r²SCAN+rVV10 was off by 0.33 eV on average (15% of their mean size), and too high in 4. On the same structures the error was 0.34 eV (15%) in HSE06-D3(BJ), 0.43 eV (19%) in rev-vdW-DF2, 0.49 eV (21%) in RPBE. Of 8 differences over 0.3 eV between those cases, r²SCAN+rVV10 had the right sign in 8, and was off by 0.63 eV (39%) on average. Most of the references rest on desorption peaks with an assumed prefactor, and are uncertain by about 15%. The largest misses, on diamond, are each for one mechanism. RPBE has no dispersion term, so can put a state that dispersion binds, as it does a large adsorbed molecule, far too high. The methods' agreement is therefore also counted without it. A value “on a cluster” is a hybrid's on the slab, corrected to the named method on a cluster that is cut from it, and so isn't independent of that hybrid's."}, {"for": ["none"], "about": "Plane-wave PAW DFT on slabs in the DFT code, with no zero-point terms. A learned potential proposed the structures, r²SCAN+rVV10 converged them, and any other method is a single point on those. This sort of step missed our check against measurements. Against 6 measured barriers to the desorption of H₂ from Si, Ge and diamond, and of HCl and HBr from Ge, with zero-point terms added and the lowest of our mechanisms for each, r²SCAN+rVV10 was off by 0.33 eV on average (15% of their mean size), and too high in 4. On the same structures the error was 0.34 eV (15%) in HSE06-D3(BJ), 0.43 eV (19%) in rev-vdW-DF2, 0.49 eV (21%) in RPBE. Of 8 differences over 0.3 eV between those cases, r²SCAN+rVV10 had the right sign in 8, and was off by 0.63 eV (39%) on average. Most of the references rest on desorption peaks with an assumed prefactor, and are uncertain by about 15%. The largest misses, on diamond, are each for one mechanism. RPBE has no dispersion term, so can put a state that dispersion binds, as it does a large adsorbed molecule, far too high. The methods' agreement is therefore also counted without it."}], "members": [{"member": "H", "r²SCAN+rVV10": 1.39, "HSE06-D3(BJ)": 1.39, "rev-vdW-DF2": 0.94, "RPBE": 0.82, "ωB97M-V on a cluster": 1.48}, {"member": "none", "note": "Its own record lists a doubt.", "r²SCAN+rVV10": 1.2, "HSE06-D3(BJ)": 1.17, "rev-vdW-DF2": 0.78, "RPBE": 0.64}], "agreement": {"margin": 0.03, "all methods but RPBE and ωB97M-V on a cluster": {"on_each_member's_sign": {"agree": 2, "disagree": 0}, "on_each_pair's_order": {"agree": 1, "disagree": 0}}, "all methods": {"on_each_member's_sign": {"agree": 2, "disagree": 0}, "on_each_pair's_order": {"agree": 1, "disagree": 0}}, "HSE06-D3(BJ) against r²SCAN+rVV10": {"on_each_member's_sign": {"agree": 2, "disagree": 0}, "on_each_pair's_order": {"agree": 1, "disagree": 0}, "mean_difference": -0.015, "mean_absolute_difference_as_percent_of_the_mean_size": 1.2, "mean_absolute_difference_in_changes_between_members_as_percent_of_their_mean_size": 15.8}, "rev-vdW-DF2 against r²SCAN+rVV10": {"on_each_member's_sign": {"agree": 2, "disagree": 0}, "on_each_pair's_order": {"agree": 1, "disagree": 0}, "mean_difference": -0.435, "mean_absolute_difference_as_percent_of_the_mean_size": 33.6, "mean_absolute_difference_in_changes_between_members_as_percent_of_their_mean_size": 15.8}, "RPBE against r²SCAN+rVV10": {"on_each_member's_sign": {"agree": 2, "disagree": 0}, "on_each_pair's_order": {"agree": 1, "disagree": 0}, "mean_difference": -0.565, "mean_absolute_difference_as_percent_of_the_mean_size": 43.6, "mean_absolute_difference_in_changes_between_members_as_percent_of_their_mean_size": 5.3}}}]}